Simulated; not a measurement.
{"formula": "Y5Au", "space_group": "C2/m", "property": "plasma frequency and Fermi velocity", "method": {"name": "r²SCAN", "program": "The DFT code and BoltzTraP2 26.3.1", "known_error": "In our tests on 28 metals, its plasma frequencies missed the measured ones by 13% in the median and were mostly too high, most of all in the magnets Fe and FeSn, at 1.7 and 2.6 times the measured."}, "notes": ["BoltzTraP2 interpolated the bands from 2378 irreducible k-points. The sums over the Fermi surface are at 300 K, without spin–orbit coupling. The plasma frequency is Drude's, unscreened. All electrons are taken to have one mean free path λ, which isn't calculated. Correlations that make electrons heavier are left out.", "These are the figures of the magnetic order that is given, and can change much with that order.", "The remaining notes are on the crystal's structure and ground state.", "r²SCAN can give a metal moments that are too large, or that the real one lacks, and can choose the wrong order."], "caution": "The crystal's structure or ground state is in some doubt; see the notes after the results.", "structure": {"cell": {"a": 12.313, "b": 3.687, "c": 8.662, "beta": 113.15}, "sites": [["Y", "2a", 0, 0, 0], ["Y", "4i", 0.3286, 0, 0.2038], ["Y", "4i", 0.3642, 0, 0.6318], ["Au", "2c", 0, 0, 0.5]], "relaxed_in": "r²SCAN", "starting_structure": "a calculated one from the Alexandria database"}, "values": {"plasma_frequency_eV": 2.36, "rms_fermi_velocity_1e5_m_per_s": 2.67, "resistivity_times_mean_free_path_1e-16_ohm_m2": 26.1, "lowest_plasma_frequency_eV": 1.93, "highest_plasma_frequency_eV": 2.76, "resistivity_times_mean_free_path_along_best_axis_1e-16_ohm_m2": 20.2, "resistivity_times_mean_free_path_along_worst_axis_1e-16_ohm_m2": 34.9, "spin_polarisation_of_current_percent": -10}, "ground_state": {"method": "r²SCAN", "program": "dft", "energy_above_hull_meV_per_atom": 96, "magnetic_order": "ferromagnetic", "kind_of_order_is_decided_in_this_method": false}, "notes_on_the_results": {"notes": ["The plasma frequency is 2.76 eV along b, 2.30 at 5° from a and 1.93 at 5° from the normal to the ab plane, with a root mean square of 2.36.", "The resistivity times λ is 20.2 × 10⁻¹⁶ Ω m² along b, 27.2 at 6° from a and 34.9 at 6° from the normal to the ab plane, with a harmonic mean of 26.1.", "The mean plasma frequency is 1.58 eV for the majority spin and 1.75 eV for the minority spin, which add in squares. In these sums the two spins have 0.57 and 0.32 states per eV and atom, with root-mean-square velocities of 2.24 and 3.30 × 10⁵ m/s. With one relaxation time, the current's spin polarisation is 10%, in favour of the minority spin.", "The remaining notes are on the crystal's structure and ground state.", "The magnetic order is undecided, since a rougher run with opposed spins, which are slight within the atomic spheres, ended near or below parallel spins and wasn't followed up."]}, "run_times": {"this_property": ["r²SCAN single point with band energies, 9 runs (6 atoms, 600 k-points, spin-polarised): from 21 s (bands at 125 k-points) to 89 s (bands at 320 k-points) on 16 vCPUs, summing to 7.3 min.", "BoltzTraP2, band interpolation and Boltzmann transport, 4 runs (6 atoms): from 5 s (11 bands, 125 irreducible k-points) to 29 s (12 bands, 2,378 irreducible k-points) on 4 vCPUs (AMD EPYC), summing to 46 s.", "Together these used 2.0 vCPU-hours."]}}